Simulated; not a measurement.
{"formula": "WPd6Cu", "space_group": "P4/mmm", "property": "relaxed structure and formation energy", "method": {"name": "r²SCAN", "program": "dft", "known_error": "On alloys and other crystals with few anions or none in our tests, it missed measured formation enthalpies by 0.05 eV per atom and volumes by 1.5% on average. Its competing phases and elements may have used any of our builds. Put on one zero, their energies agreed within 0.13 meV per atom in nine of ten, but about one magnetic run in fifty ended in another state."}, "notes": ["A learned potential took the relaxation's first steps, and DFT finished it. No distortion of lower symmetry was looked for, except any that an order of spins or orbitals brings, so the crystal may be unstable against one.", "The values with spin–orbit coupling rest on a further run, with no atom moved. All the others leave it out.", "The hull is built from a list of measured and predicted phases of these elements, in the same method. Most of those were relaxed by a learned potential and then loosely by DFT, which in a few left the potential's cell as it was.", "In our tests the cohesive energies of 22 transition metals missed by 0.4 eV per atom on average, and a compound carries its elements' errors in proportion.", "The states at the Fermi level are averaged over about 0.1 eV.", "A label such as Pd1 counts that element's sites, in the structure's order.", "The formation energy is relative to bcc W, fcc Pd (ferromagnetic in r²SCAN, unlike the real metal; the moments lower that metal by about 10 meV per Pd atom) and fcc Cu."], "caution": "Some of these results are doubtful; see the notes after them.", "structure": {"cell": {"a": 5.506, "c": 3.825}, "sites": [["W", "1a", 0, 0, 0], ["Pd", "2f", 0, 0.5, 0], ["Pd", "4k", 0.2457, 0.2457, 0.5], ["Cu", "1c", 0.5, 0.5, 0]], "relaxed_in": "r²SCAN", "before_relaxation": {"source": "a guess, made by putting other elements into another crystal's structure, and relaxing or resizing it with learned potentials", "space_group": "P4/mmm", "cell": {"a": 5.492, "c": 3.85}, "sites": [["W", "1a", 0, 0, 0], ["Pd", "2f", 0, 0.5, 0], ["Pd", "4k", 0.2476, 0.2476, 0.5], ["Cu", "1c", 0.5, 0.5, 0]]}}, "values": {"formation_energy_eV_per_atom": -0.105, "energy_above_hull_meV_per_atom": 1, "cohesive_energy_eV_per_atom": 4.66, "band_gap_eV": 0.0, "states_at_fermi_level_per_eV_per_atom": 0.42, "unenhanced_sommerfeld_coefficient_mJ_per_K2_per_mol_of_atoms": 0.99, "density_g_per_cm3": 12.68, "volume_Å3_per_atom": 14.5, "magnetic_order": "none", "formation_energy_with_spin_orbit_eV_per_atom": -0.101, "band_gap_with_spin_orbit_eV": 0.0, "states_at_fermi_level_with_spin_orbit_per_eV_per_atom": 0.42, "dimensions_of_bonding": 3, "is_polar": false, "nearest_neighbours_Å": {"Pd–Pd": 2.71, "W–Pd": 2.71, "Pd–Cu": 2.75}, "neighbours": {"W": "12 Pd (8 at 2.71 and 4 at 2.75 Å) [cuboctahedron]", "Pd1": "8 Pd at 2.73 Å, 2 W at 2.75 Å and 2 Cu at 2.75 Å [cuboctahedron]", "Pd2": "2 W at 2.71 Å, 8 Pd (2 at 2.71, 4 at 2.73 and 2 at 2.80 Å) and 2 Cu at 2.75 Å [cuboctahedron]", "Cu": "12 Pd at 2.75 Å [cuboctahedron]"}, "shortest_distances_of_other_pairs_Å": {"W–W": 3.83, "Cu–Cu": 3.83, "W–Cu": 3.89}, "lowest_mixture_of_other_formulas": [{"formula": "WPd8", "space_group": "I4/mmm", "share_of_atoms": 0.703, "formation_energy_eV_per_atom": -0.107, "structure_is_from": "Alexandria"}, {"formula": "PdCu", "space_group": "Pm-3m", "share_of_atoms": 0.25, "formation_energy_eV_per_atom": -0.124, "structure_is_from": "the Materials Project"}, {"formula": "W", "share_of_atoms": 0.047}], "energy_above_that_mixture_meV_per_atom": 1}, "notes_on_the_results": {"notes": ["Learned potentials relaxed some other structures of this formula and put them higher, and DFT didn't calculate them, so one may still be lower.", "The relaxed crystal is itself among the listed phases, one built by analogy with a form of TiPd₆Cu.", "No lower state came from starting with parallel or opposed spins."]}, "run_times": {"relaxation_and_ground_state": ["The learned potential PET-MAD, first guess at the structure, which DFT may not use (8 atoms): 11 s on 4 vCPUs (AMD EPYC).", "r²SCAN single point, 11 runs: from 9 s (8 atoms, 72 k-points, spin-polarised) to 30 s (16 atoms, 160 k-points, spin-polarised, light settings) on 4 vCPUs (AMD EPYC), summing to 3.0 min.", "r²SCAN single point (16 atoms, 160 k-points, spin-polarised, light settings): 15 s on 16 vCPUs (AMD EPYC).", "r²SCAN relaxation (8 atoms, 320 k-points, 4 steps): 18 s on 4 vCPUs (AMD EPYC).", "r²SCAN single point with band energies (8 atoms, 350 k-points, bands at 194 k-points): 19 s on 4 vCPUs (AMD EPYC).", "r²SCAN single point with density of states (8 atoms, 250 k-points, 2,000-point k-mesh for the density of states): 23 s on 4 vCPUs (AMD EPYC).", "r²SCAN+SOC single point with density of states (8 atoms, 250 k-points, 2,000-point k-mesh for the density of states): 27 s on 16 vCPUs (AMD EPYC).", "Together these used 28 vCPU-minutes."]}}